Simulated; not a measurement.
{"formula": "Na6RuF12", "space_group": "P-1", "property": "refractive index and optical absorption", "method": {"name": "r²SCAN by independent particles, moved to HSE06's gap, without excitons, local fields, phonons or spin–orbit coupling", "program": "dft", "known_error": "We have no test on magnets, and in our tests on 54 other crystals with direct gaps over 1.2 eV, it missed the refractive index measured below the gap by 3% on average."}, "notes": ["The onsets share the error of HSE06's gap. In our one test on a magnet of a 4d or 5d metal HSE06's gap was about 2 eV wider than the measured one, and in 44 magnetic insulators of 3d metals it missed by 0.7 eV on average.", "Coordinates of k are in the reciprocal axes of the conventional cell.", "The remaining notes are on the crystal's structure and ground state.", "r²SCAN can choose the wrong magnetic order, or give one to a crystal that really has none."], "caution": "Some of these results are doubtful; see the notes after them.", "structure": {"cell": {"a": 6.225, "b": 6.259, "c": 6.953, "alpha": 73.63, "beta": 83.84, "gamma": 89.57}, "sites": [["Na", "2i", 0.1069, 0.3585, 0.3822], ["Na", "2i", 0.3521, 0.639, 0.8436], ["Na", "2i", 0.4642, 0.7457, 0.353], ["Ru", "1a", 0, 0, 0], ["F", "2i", 0.0188, 0.2726, 0.0591], ["F", "2i", 0.059, 0.8658, 0.2645], ["F", "2i", 0.2357, 0.5212, 0.6007], ["F", "2i", 0.2949, 0.0161, 0.9091], ["F", "2i", 0.3566, 0.5511, 0.1655], ["F", "2i", 0.4122, 0.1078, 0.4051]], "relaxed_in": "r²SCAN", "starting_structure": "a calculated one from the Alexandria database"}, "values": {"refractive_index_at_long_wavelengths": 1.58, "electronic_permittivity": 2.49, "refractive_index_at_589_nm": 1.74, "refractive_index_at_589_nm_by_polarisation": {"at 44° from a": 1.52, "at 47° from b": 1.54, "at 45° from b": 2.1}, "birefringence_at_long_wavelengths": 0.268, "birefringence_at_589_nm": 0.586, "abbe_number": null, "onset_of_direct_absorption_at_1_per_μm_eV": 2.42, "onset_above_band_gap_eV": 0.03, "onset_of_direct_absorption_at_10_per_μm_eV": 2.56, "direct_absorption_at_589_nm_per_μm": 0, "efficiency_of_an_ideal_solar_cell_0.5_μm_thick_by_direct_absorption_percent": 12.3}, "ground_state": {"method": "r²SCAN", "program": "dft", "energy_above_hull_meV_per_atom": 56, "magnetic_order": "ferromagnetic", "kind_of_order_is_decided_in_this_method": false}, "notes_on_the_results": {"notes": ["Every transition is moved up by 1.39 eV, which makes the least direct gap 2.42 eV, as in HSE06. The band gap in HSE06 is 2.39 eV, and without phonons nothing is absorbed between the two.", "The transition across r²SCAN's least direct gap, at the zone-boundary point k = (0, 0, 0.5), is forbidden or nearly so: its Kane energy 2|p|²/m is under 0.01 eV. No transition at that point up to 3.0 eV higher has a mean Kane energy of 1 eV.", "Some polarisation reaches 1 per μm at 2.42 eV, and at 2.82 eV all of them do, a spread of 0.40 eV. The first polarisation lies at 35° from b and the last at 24° from c, 81° apart. In between, the strongest absorption falls back to 0.25 per μm, at 2.50 eV.", "Up to 9 eV, the mean ε₂, smoothed by 0.1 eV, has 5 peaks, of which the lowest in energy and the most prominent are 3.0 at 2.6 eV, 2.0 at 4.9 eV, 3.1 at 5.9 eV and 1.9 at 8.5 eV.", "The mean index rises by 1.1053 from 656 to 486 nm, for an Abbe number of 0.7, which doesn't count, since the crystal absorbs at or near those wavelengths.", "Sunlight (AM1.5G) offers 7.7 mA/cm² above the band gap of 2.39 eV, of which a film 500 nm thick on a mirror, with no reflection at its front, absorbs 6.4. With only the radiative loss of a perfect absorber with that gap, a film's efficiency would be 12.3%. That is as uncertain as the absorption near the edge.", "The shift exceeds the gap that it corrects, so the strength of the absorption near the edge is uncertain. Where that absorption is strong, the index is uncertain too, even at long wavelengths. In a magnet one shift for all transitions is crude, and those within an ion's own shell, which colour many such crystals, are missing.", "The remaining notes are on the crystal's structure and ground state.", "The crystal's relaxation began in space group R-3 with 19 atoms in the primitive cell, and didn't keep that symmetry.", "The magnetic order is undecided, since the lowest states are too close to rank with confidence.", "Without a U, the gap in r²SCAN of a compound with moments on an open d shell can be several times too narrow.", "The ground state leaves out spin–orbit coupling, which is strong on Ru, and can change or remove the moments, and with them the order and any gap."]}, "run_times": {"this_property": ["HSE06 single point with band energies (19 atoms, 36 k-points, bands at 9 k-points, spin-polarised): 65 s on 16 vCPUs (Intel Xeon).", "r²SCAN single point with independent-particle optics (19 atoms, 150 k-points, 75-point k-mesh for the optics, 141 bands, k·p interpolation between the k-points, spin-polarised): 80 s on 16 vCPUs (Intel Xeon).", "r²SCAN single point with independent-particle optics (19 atoms, 150 k-points, 1 k-point for the optics, 30 empty bands, spin-polarised): 72 s on 16 vCPUs (Intel Xeon).", "Together these used 58 vCPU-minutes."]}}